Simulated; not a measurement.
{"formula": "SrCa2WN4", "space_group": "Pmn2_1", "property": "lattice thermal conductivity", "of": {"temperature_K": 600}, "method": {"name": "the phonons' Boltzmann equation with three-phonon, four-phonon and isotope scattering, and wave-like tunnelling between branches, on forces from r²SCAN", "program": "The DFT code, phono3py 4.13 and FourPhonon 1.3, with our own scripts for the force constants", "known_error": "In our test of r²SCAN near 300 K on 44 crystals that are bonded in three dimensions, it lay typically 13% above single crystals' measured values and 50% above polycrystals', and one in ten was off by a factor of 2."}, "notes": ["Sr and Ca are ordered here on sites with like surroundings, over which a real sample may mix them at random. The conductivity is the ordered model's. Scattering by disorder is left out, so the disordered alloy's may be several times lower, above all where it mixes unlike masses.", "The conductivity is a mean over directions, for the perfect lattice as it is at 0 K, whether or not that survives to this temperature.", "The force constants were fitted to the forces in 86 randomly displaced supercells, with Born charges found by perturbation theory with r²SCAN.", "The strongest bonds set the cubic forces' share, which says little of a loosely held atom.", "The carriers' medians are weighted by the heat that each mode carries, and that of the free path needn't be the product of the other two. These medians follow whichever modes still carry the heat, so more scattering can raise them.", "Branches are counted from the lowest at each wavevector.", "The phonons' mesh has 441 wavevectors, and a listed mode's share of the heat is that of all its equivalent wavevectors together. The modes nearest Γ also stand for the longer waves that the mesh misses, so their shares, and those of the lowest frequencies, depend on the mesh.", "Tunnelling between branches is in the conductivity, and is left out of the shares of the heat and of the medians.", "An element's sites are numbered in the order in which the structure lists them.", "Wavevectors q are in the reciprocal axes of the conventional cell.", "The values leave out spin–orbit coupling.", "The remaining notes are on the crystal's structure and ground state.", "The gap in r²SCAN is typically 20 to 30% too narrow, by our tests."], "caution": "Some of these results are doubtful; see the notes after them.", "structure": {"cell": {"a": 7.8, "b": 6.479, "c": 5.544}, "sites": [["Sr", "2a", 0, 0.1552, 0], ["Ca", "4b", 0.245, 0.3265, 0.4922], ["W", "2a", 0, 0.8149, 0.4651], ["N", "2a", 0, 0.1023, 0.5287], ["N", "2a", 0, 0.7974, 0.1324], ["N", "4b", 0.2031, 0.6826, 0.5658]], "relaxed_in": "r²SCAN", "starting_structure": "a calculated one from the Alexandria database"}, "values": {"conductivity_W_per_m_K": 3.4, "conductivity_by_axis_W_per_m_K": {"a": 3.9, "b": 2.5, "c": 3.9}, "isotopically_pure_conductivity_W_per_m_K": 3.4, "conductivity_in_100_nm_grains_W_per_m_K": 2.6, "conductivity_by_axis_within_one_100_nm_grain_W_per_m_K": {"a": 3.0, "b": 1.8, "c": 3.0}, "frequency_below_which_heat_is_carried_in_100_nm_grains_cm-1": {"50%": 61, "90%": 178}, "percent_of_heat_by_the_lowest_three_branches_in_100_nm_grains": 61, "lattice_thermal_diffusivity_mm2_per_s": 1.5, "isochoric_heat_capacity_MJ_per_m3_K": 2.19, "heat_carriers": {"median_free_path_nm": 22, "median_speed_km_per_s": 2.6, "median_lifetime_ps": 8.1, "percent_of_heat_capacity_that_carries_half_the_heat": 0.99}, "frequency_below_which_heat_is_carried_cm-1": {"50%": 49, "90%": 154}, "percent_of_heat_by_frequency_cm-1": {"0 to 25": 17, "25 to 50": 34, "50 to 75": 20, "75 to 100": 7, "100 to 125": 7, "125 to 150": 4, "150 to 175": 3, "175 to 200": 2, "200 to 225": 1, "over 225": 4}, "percent_of_heat_by_branch": {"1": 19, "2": 29, "3": 22, "4": 5, "5": 3, "6": 2, "7 to 48": 20}, "modes_that_carry_the_most_heat": [{"branch": 2, "at": "q = (0, 0, 1/9)", "equivalent_wavevectors": 2, "frequency_cm-1": 22, "speed_km_per_s": 3.2, "lifetime_ps": 66, "percent_of_heat": 2.8}, {"branch": 3, "at": "q = (1/7, 1/7, 1/9)", "equivalent_wavevectors": 8, "frequency_cm-1": 61, "speed_km_per_s": 4.8, "lifetime_ps": 9.5, "percent_of_heat": 2.8}, {"branch": 2, "at": "q = (1/7, 0, 0)", "equivalent_wavevectors": 2, "frequency_cm-1": 20, "speed_km_per_s": 3.2, "lifetime_ps": 70, "percent_of_heat": 2.6}, {"branch": 2, "at": "q = (0, 1/7, 0)", "equivalent_wavevectors": 2, "frequency_cm-1": 22, "speed_km_per_s": 3.0, "lifetime_ps": 64, "percent_of_heat": 2.6}, {"branch": 3, "at": "q = (1/7, 0, 1/9)", "equivalent_wavevectors": 4, "frequency_cm-1": 49, "speed_km_per_s": 5.3, "lifetime_ps": 12, "percent_of_heat": 2.4}, {"branch": 2, "at": "q = (1/7, 1/7, 0)", "equivalent_wavevectors": 4, "frequency_cm-1": 30, "speed_km_per_s": 3.0, "lifetime_ps": 35, "percent_of_heat": 2.3}, {"branch": 3, "at": "q = (0, 1/7, 1/9)", "equivalent_wavevectors": 4, "frequency_cm-1": 49, "speed_km_per_s": 4.6, "lifetime_ps": 13, "percent_of_heat": 2.1}, {"branch": 3, "at": "q = (1/7, 0, 0)", "equivalent_wavevectors": 2, "frequency_cm-1": 32, "speed_km_per_s": 5.2, "lifetime_ps": 22, "percent_of_heat": 2.1}], "heat_capacity_weighted_anharmonic_linewidth_percent_of_frequency": 3.9, "cubic_forces_at_classical_thermal_displacements_percent_of_harmonic": 21, "four_phonon_percent_of_heat_carrying_phonons_scattering": 9, "tunnelling_percent_of_conductivity": 11}, "ground_state": {"method": "r²SCAN", "program": "dft", "energy_above_hull_meV_per_atom": 18, "magnetic_order": "none"}, "notes_on_the_results": {"notes": ["The conductivity would be 10% higher without four-phonon scattering, and 1% lower in the relaxation-time approximation.", "Our own correction for the longest sound waves, which phono3py's mesh samples poorly, gives 12% of the conductivity.", "The grains' walls are taken to scatter every phonon. The conductivity in grains includes 0.37 W/(m K) of tunnelling, which was calculated again with the walls' scattering added to the modes' widths. The values by axis within one grain include tunnelling.", "Tunnelling isn't calculated again for the mean values without four-phonon scattering and with one isotope of each element, but is held at 0.36 W/(m K).", "By the fitted force constants, the lowest optical mode at Γ is 78 cm⁻¹, moving the atoms mostly along a, with 44% of its kinetic energy on Sr, 34% on W and 16% on N (14% on N3); and the lowest mode of the waves that double the cell, at q = (0, 1/2, 0), is 21 cm⁻¹, with 47% of its kinetic energy on Sr, 31% on Ca and 21% on N (15% on N3). Under 40 cm⁻¹ the fit can be off by tens of cm⁻¹, and can hide a weak instability. A mode can be low because its atoms are heavy, so these shares needn't show which atom is held most loosely.", "In its harmonic spectrum, by frozen waves, a mode at Γ or on the zone's boundary is too soft, beside the calculation's noise, to be sure of its frequency or that it's real.", "The remaining notes are on the crystal's structure and ground state.", "The crystal lies 18 meV per atom above another structure of this formula, a measured one (COD 7222546) in space group Pbca."]}, "run_times": {"this_property": ["Drawing of randomly displaced supercells: 2 s on 4 vCPUs (Intel Xeon).", "r²SCAN single point, 74 runs: from 8 s (48 atoms, 2×2×2 k-mesh) to 24 s (80 atoms, 2×2×2 k-mesh) on 16 vCPUs (AMD EPYC), summing to 16 min.", "r²SCAN single point, 16 runs: from 17 s (48 atoms, 4 k-points) to 28 s (80 atoms, 2 k-points) on 4 vCPUs (AMD EPYC), summing to 6.0 min.", "r²SCAN DFPT permittivity and Born charges with their ground state (16 atoms, 36 k-points, further k-points of its own for the field's response): 13 s on 16 vCPUs (AMD EPYC).", "phono3py and FourPhonon, phonon Boltzmann transport with three-phonon scattering and randomly sampled four-phonon processes, after a fit of force constants to given forces (16 atoms, 441 three-phonon q-points): 3.5 min on 16 vCPUs (Intel Xeon).", "Together these used 5.5 vCPU-hours."]}}